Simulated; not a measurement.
{"formula": "Sr2Ca2In2N", "space_group": "I4_1/amd", "property": "electric field gradients and quadrupole couplings", "method": {"name": "r²SCAN", "program": "dft", "known_error": "In our tests on 74 crystals, 83 quadrupole couplings of various elements lay typically 10% from the measured ones, and within 25% four times in five, though small ones can be far off."}, "notes": ["The gradients are for atoms at rest. Vzz is the tensor's principal value of largest size. A coupling is the size of eQVzz/h, for the isotope's tabulated quadrupole moment Q (Stone, IAEA, INDC(NDS)-0833, 2021).", "Spin–orbit coupling is left out, which can move the gradients at and beside In. In our tests it moved some heavy elements' by next to nothing, and Bi's in Bi₂Se₃ by over half."], "caution": "Some of these results are doubtful; see the notes after them.", "structure": {"origin_choice": 2, "cell": {"a": 5.199, "c": 28.493}, "sites": [["Sr", "8e", 0, 0.25, 0.1266], ["Ca", "8e", 0, 0.25, 0.7928], ["In", "8e", 0, 0.25, 0.2829], ["N", "4a", 0, 0.75, 0.125]], "relaxed_in": "r²SCAN", "starting_structure": "a calculated one, made by putting other elements into a structure from the Materials Project or the Crystallography Open Database and relaxing it with the learned potential PET-OMat"}, "values": {"sites": {"Sr": {"Vzz_1e21_V_per_m2": -17.5, "asymmetry": 0.05, "isotope": "87Sr", "quadrupole_coupling_size_MHz": 129, "highest_NQR_line_MHz": 21.5}, "Ca": {"Vzz_1e21_V_per_m2": -5.15, "asymmetry": 0.22, "isotope": "43Ca", "quadrupole_coupling_size_MHz": 5.08, "highest_NQR_line_MHz": 1.08}, "In": {"Vzz_1e21_V_per_m2": -4.52, "asymmetry": 0.89, "Vzz_axis": "at right angles to c", "isotope": "115In", "quadrupole_coupling_size_MHz": 84.4, "highest_NQR_line_MHz": 13.1}, "N": {"Vzz_1e21_V_per_m2": -0.41, "asymmetry": 0.0, "isotope": "14N", "quadrupole_coupling_size_MHz": 0.204, "highest_NQR_line_MHz": 0.153}}}, "ground_state": {"method": "r²SCAN", "program": "dft", "energy_above_hull_meV_per_atom": 10, "magnetic_order": "none"}, "notes_on_the_results": {"notes": ["By Löwdin's projections, In's p orbital along the axis of Vzz holds 0.95 electrons, and the two across it 0.77 each on average. These counts move charge from anions to cations, so they compare only between sites with like neighbours, and to about 0.03 electron. In our tests an imbalance of under 0.2 electron followed the gradient poorly.", "At Sr, Ca and N, a coarser mesh of k-points may change the gradient by up to a quarter, or by 0.04 × 10²¹ V/m² where it is small.", "Where the asymmetry is near 1, Vzz's sign and axis say little."]}, "run_times": {"this_property": ["r²SCAN single point with electric field gradients (14 atoms, 576 k-points): 13 s on 16 vCPUs (AMD EPYC).", "r²SCAN single point with electric field gradients (14 atoms, 256 k-points): 28 s on 4 vCPUs (AMD EPYC).", "r²SCAN single point (14 atoms, 256 k-points): 38 s on 4 vCPUs (AMD EPYC).", "Together these used 7.9 vCPU-minutes."]}}